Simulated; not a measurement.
{"step": "Mo(NH2)Br3* → Mo(HBr)(NH)Br2*", "face": "β-Mo₂N(001)", "about": "Part of a network of reactions for the thermal atomic layer deposition of Mo2N on itself. The slab was cut from the crystal at rev-vdW-DF2's lattice (a = 4.244, c = 7.987 Å), and is 10.3 Å thick, with its lowest 67% of atoms held and Mo and N outermost. In rev-vdW-DF2 it had the lowest surface energy of 12 endings with the film's own formula, of 8 low-index faces that aren't polar, each in its smallest cell. In rev-vdW-DF2's tests of this slab with Cl, CO and an adatom, a finer k-mesh than the energies' moved an energy of adsorption by up to 0.03 eV (1.3%), a wider cell (where the site was the same) by 0.01 eV (0.4%), and more held layers by 0.01 eV (0.6%), where the percentages are of those energies' mean size. In rev-vdW-DF2 3.5% of the bulk crystal's phonon modes are imaginary, down to 125i cm⁻¹, so it may distort, though this slab didn't. By that functional's static energies this ending would take up more N wherever the film is stable, so a lone fragment here binds to a face that would probably be partly covered. Vibrations are taken on a rigid slab, so by the reduced mass the stretch of a bond to one of its N, other than H's, can be a quarter or more too low. The film is taken to be this form of the crystal, though it may grow in another, or be amorphous.", "method": "Plane-wave PAW DFT in our DFT code. rev-vdW-DF2 made the structures and vibrations, from starts that learned potentials proposed, and r²SCAN+rVV10, optB88-vdW and RPBE are single points on those structures. optB88-vdW is close kin to rev-vdW-DF2, so their agreement shows little, and RPBE has no dispersion, so it binds large fragments too weakly. A star marks what is adsorbed. Each fragment is alone in its cell on a clean face, where a film that grows is crowded and rough. Energies are electronic, with no zero-point energy unless they say so. The slab is Mo72N36, with its lowest 72 atoms held, in a cell of 1.08 nm² by 27.5 Å, with a dipole correction. Its k-mesh is 2×2 shifted for structures and 3×3 shifted for energies, which are extrapolated from a Gaussian smearing of 0.2 eV. Each energy had a search for lower electronic states. rev-vdW-DF2's also tested for a magnet, and the other methods have spin only where it found one. Wavenumbers are with the slab held still, so by the reduced mass the stretch of a bond to one of its atoms is too low, by up to about half where that atom is much the lighter. Reactants and products are each at their lowest found, and apart, from runs that aren't among those timed here. Atoms count as bonded within 1.22 times the sum of their covalent radii plus 0.1 Å, and hollows of different stacking aren't told apart.", "search": "The learned potential PET-MAD began 18 scans and 40 guesses with the bonds half made, and refined the lowest, which it also tried at 24 other places. Another learned potential climbed from 32 copies of the lowest tops. DFT tried 1 of the lowest paths, and a lower one may exist. Moves between sites and conformers are taken to be faster than the step. One calculator jumped between all these structures, which is the likely cause of any warning on its trajectory's energy.", "known_errors": ["Against 15 barriers of small molecules on Ru, Rh, Ir and NiAl, derived from measurements (three are those of functionals that match molecular beams, one of them RPBE), the mean absolute error was 0.41 eV (46% of the mean size) in rev-vdW-DF2, 0.50 (55%) in r²SCAN+rVV10, 0.35 (39%) in optB88-vdW and 0.16 (18%) in RPBE. On average rev-vdW-DF2 put the 7 from the gas 0.56 eV (77%) too low, the 5 splittings on the surface 0.29 eV (31%) too low and the 3 recombinations 0.28 eV (22%) too high. In rev-vdW-DF2, 29 differences between them of over 0.2 eV (0.87 on average) were 58% off, and 86% had the right sign. So rev-vdW-DF2 missed our pass mark (0.2 eV and 25%, with differences under 50% off and 85% right in sign). RPBE met it. Trends between faces are barely tested. No measured case had a halogen, a precursor or a large ligand, or was on Mo or a silicide.", "In all 26 whole reactions that were checked against tabulated enthalpies (of metal halides, carbonyls and RuO₄), all four methods put the way from the gaseous precursor to the film too far uphill, by a mean 1.6 to 1.9 eV a molecule (47% to 57% of the mean size). Their spread doesn't show this error, and how it's shared among the steps is unknown.", "A random 162 steps were searched again on PET-MAD alone, about three times as hard and from another seed. In rev-vdW-DF2 its top was over 0.1 eV lower (about 14% of a typical barrier) in 24, and that much higher in 11. Only 10 of the lower ones were converged saddles that lead to the products, and those were at most 0.5 eV lower.", "As a test of the program alone, VASP made r²SCAN+rVV10 single points on the same structures for 1099 steps of smaller fragments without spin. Its barriers differed from our DFT code's by a mean 0.004 eV (0.6% of their mean size), and by at most 0.03."], "outcome": "The top is a saddle that was converged on DFT's forces, with a negative curvature along its mode. DFT relaxations from its two sides gave the structures before and after it. Those could stop at 0.05 eV/Å, so either may be a shelf and no true minimum.", "top_above_the_reactants_eV": {"rev-vdW-DF2": 2.9, "r²SCAN+rVV10": 3.4, "optB88-vdW": 2.92, "RPBE": 2.65, "range": "0.75 eV, 25% of their mean size (0.50 eV without RPBE)"}, "reaction_energy_eV": {"rev-vdW-DF2": 2.35, "r²SCAN+rVV10": 2.72, "optB88-vdW": 2.35, "RPBE": 2.27, "range": "0.45 eV, 19% of their mean size (0.37 eV without RPBE)", "signs": "agree"}, "rates": {"about": "By transition-state theory, at kT/h over the highest in free energy of the top and the two sides, with no tunnelling, diffusion or count of equivalent paths. Where two fragments meet, a constant is per site, and is to be multiplied by both coverages. The adsorbate's atoms vibrate harmonically on a rigid slab, with imaginary modes and those under 50 cm⁻¹ raised to that, which understates the entropy of what is loosely bound.", "°C": [200, 300, 400], "forward": {"rev-vdW-DF2_zero_point_change_to_the_top_eV": -0.21, "rev-vdW-DF2_prefactor_over_the_top_at_300_°C_per_s": "4.6e+13", "log10_rate_constant_per_s": {"rev-vdW-DF2": [-15.0, -9.9, -6.4], "r²SCAN+rVV10": [-20.4, -14.3, -10.1], "optB88-vdW": [-15.3, -10.2, -6.5], "RPBE": [-12.4, -7.8, -4.5], "range": [8.0, 6.5, 5.6], "range_without_RPBE": [5.4, 4.4, 3.7]}}, "backward": {"rev-vdW-DF2_zero_point_change_to_the_top_eV": -0.06, "rev-vdW-DF2_prefactor_over_the_top_at_300_°C_per_s": "5.3e+12", "log10_rate_constant_per_s": {"rev-vdW-DF2": [7.5, 8.4, 9.1], "r²SCAN+rVV10": [6.1, 7.3, 8.1], "optB88-vdW": [7.3, 8.3, 9.0], "RPBE": [9.2, 9.9, 10.3], "range": [3.1, 2.6, 2.2], "range_without_RPBE": [1.4, 1.1, 1.0]}}}, "in_rev-vdW-DF2": {"apart": {"Mo(NH2)Br3*": "Mo to 4 Mo; Br to 1 Mo (×3); N to 1 Mo", "Mo(HBr)(NH)Br2*": "Mo to 4 Mo and 1 N; Br to 1 Mo (×2); N to 2 Mo"}, "along_the_path": {"before": {"eV_against_the_top_on_the_structures_mesh": -2.88, "parting_N5–H7_Å": 1.03, "forming_Br4–H7_Å": 5.11, "bonded": "Mo to 4 Mo; Br to 1 Mo (×3); N to 1 Mo"}, "top": {"eV_against_the_top_on_the_structures_mesh": 0.0, "parting_N5–H7_Å": 1.84, "forming_Br4–H7_Å": 1.5, "bonded": "Mo to 4 Mo; Br to 1 Mo (×2); N to 1 Mo"}, "after": {"eV_against_the_top_on_the_structures_mesh": -0.21, "parting_N5–H7_Å": 3.67, "forming_Br4–H7_Å": 1.45, "bonded": "Mo to 4 Mo; Br to 1 Mo (×2); N to 1 Mo"}}, "at_the_top": {"bonds_to_the_slab_Å": {"Mo1–Mo(s)": [2.74, 2.86, 2.9, 3.13], "Br2–Mo(s)": [2.62], "Br3–Mo(s)": [2.62], "N5–Mo(s)": [2.03]}, "own_bonds_Å": {"Mo1–Br2": 2.57, "Mo1–Br3": 2.56, "Mo1–Br4": 3.02, "Mo1–N5": 1.91, "N5–H6": 1.03, "Br4–H7": 1.5}, "bader_charge_e": -0.84, "bader_charges_e": {"Mo1": 0.94, "Br2": -0.5, "Br3": -0.49, "Br4": -0.22, "N5": -1.12, "H6": 0.35, "H7": 0.2}, "work_function_eV": {"clean": 4.15, "with_it": 4.23}, "d_band_centre_of_the_bonded_atoms_when_clean_eV": -0.3, "largest_move_of_a_slab_atom_Å": 0.13, "wavenumbers_cm-1": "123i 31 39 53 56 79 81 111 138 145 160 177 232 284 375 474 549 652 837 1848 3214", "structure_Å": "Mo1 0.00 0.00 1.81; Br2 -1.41 2.08 2.37; Br3 2.05 -1.42 2.39; Br4 -0.59 -0.45 4.73; N5 -1.25 -1.44 1.79; H6 -1.29 -2.34 2.29; H7 -1.39 -0.80 3.51; Mo(s) -1.26 -1.32 -0.24; Mo(s) 1.68 1.60 -0.29; Mo(s) -1.21 1.63 -0.21; Mo(s) 1.67 -1.27 -0.20"}}, "doubts": ["Some of these results are doubtful; see the notes after them."], "notes_on_the_results": {"doubts": ["Mo(NH2)Br3* has a moment in r²SCAN+rVV10 that differs from rev-vdW-DF2's by over 2 μB, so that energy may include the slab's own magnetism."]}, "run_times": ["a search for a fragment's poses with the learned potential PET-MAD (115 atoms): 1,118 s on 16 vCPUs (Intel Xeon).", "a search for a step's saddles with the learned potential PET-MAD (115 atoms): 1,622 s on 16 vCPUs (AMD EPYC).", "rev-vdW-DF2 search for a saddle and its ends in our DFT code, with the learned potential PET-MAD choosing the steps (115 atoms): 2,610 s on 16 vCPUs (AMD EPYC).", "rev-vdW-DF2 relaxation of a slab in our DFT code (108 atoms): 56 s on 16 vCPUs (AMD EPYC).", "rev-vdW-DF2 single point on a slab in our DFT code, with a search for lower electronic states, 3 runs (108 to 115 atoms): 31 to 1,487 s each on 16 vCPUs (AMD EPYC, Intel Xeon).", "r²SCAN+rVV10 single point on a slab in our DFT code, with a search for lower electronic states, 2 runs (108 to 115 atoms): 227 to 417 s each on 16 vCPUs (AMD EPYC, Intel Xeon).", "optB88-vdW single point on a slab in our DFT code, with a search for lower electronic states, 2 runs (108 to 115 atoms): 95 to 143 s each on 16 vCPUs (AMD EPYC, Intel Xeon).", "RPBE single point on a slab in our DFT code, with a search for lower electronic states, 2 runs (108 to 115 atoms): 112 to 122 s each on 16 vCPUs (AMD EPYC, Intel Xeon).", "searches for saddles and their ends with a learned potential, and not DFT (115 atoms): 14 s on one shared H100.", "rev-vdW-DF2 force constants of an adsorbate by finite differences in our DFT code, 2 runs (115 atoms): 617 to 1,207 s each on 16 vCPUs (Intel Xeon)."]}